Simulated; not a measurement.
{"formula": "AgBiSnS3", "space_group": "P2_1/m", "property": "band gap", "method": {"name": "HSE06, without phonons or spin–orbit coupling, but for the values that name the coupling", "program": "dft", "known_error": "In our tests on 56 compounds of Tl, Pb or Bi, HSE06 without spin–orbit coupling missed the measured gap by 0.5 eV on average, and was usually too wide."}, "notes": ["HSE06's band edges were sought on its k-mesh, at points where the ground state's bands lie at or near their edges, and where its own levels pointed to a narrower gap. So a place that symmetry doesn't fix is usually taken from those bands, and is only rough.", "The change that spin–orbit coupling makes to the gap is from HSE06 made self-consistent with it.", "In our tests on 16 gaps under 4 eV, HSE06 with the coupling was 0.2 eV narrower than measured on average, and it can be 1 eV narrower in an ionic crystal.", "Coordinates of k are in the reciprocal axes of the conventional cell."], "structure": {"cell": {"a": 8.825, "b": 3.921, "c": 8.514, "beta": 98.43}, "sites": [["Ag", "2e", 0.1026, 0.25, 0.0695], ["Bi", "2e", 0.6408, 0.25, 0.6802], ["Sn", "2e", 0.7696, 0.25, 0.2168], ["S", "2e", 0.336, 0.25, 0.581], ["S", "2e", 0.3904, 0.25, 0.1118], ["S", "2e", 0.9998, 0.25, 0.7562]], "relaxed_in": "r²SCAN+rVV10", "starting_structure": "a calculated one from the Alexandria database"}, "values": {"band_gap_eV": 1.52, "gap_type": "indirect", "valence_top_at": "near k = (0.5, 0.08, 0)", "conduction_bottom_at": "near k = (0.32, 0.39, 0.24)", "least_direct_gap_eV": 1.6, "least_direct_gap_at": "near k = (0.5, 0.08, 0)", "band_gap_with_spin_orbit_eV": 1.25, "gap_type_with_spin_orbit": "direct, or nearly so", "least_direct_gap_with_spin_orbit_eV": 1.25}, "ground_state": {"method": "r²SCAN+rVV10", "program": "dft", "energy_above_hull_meV_per_atom": 111, "band_gap_eV": 1.17, "band_gap_with_spin_orbit_eV": 0.93, "magnetic_order": "none"}, "run_times": {"this_property": ["HSE06 single point with band energies, 2 runs (12 atoms): 13 s (12 k-points, bands at 2 k-points) and 35 s (70 k-points, bands at 10 k-points) on 16 vCPUs (AMD EPYC).", "HSE06+SOC single point with band energies (12 atoms, 12 k-points, bands at 2 k-points): 86 s on 16 vCPUs (AMD EPYC).", "Together these used 36 vCPU-minutes."]}}